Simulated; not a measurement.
{"material": "amorphous As₄₇Ge₂₂Se₃₁", "nominal_atomic_percent": {"As": 47.0, "Ge": 22.0, "Se": 31.0}, "how_its_cells_were_made": "A learned potential (a NEP) cooled 6 melts of about 100 atoms (starting temperature 1200 K) at 0.7 K/ps, under 0.3 GPa, and another, PET-MAD, annealed them. VASP, in r²SCAN+rVV10 without spin, then relaxed each glass's atoms and volume at 0 K. The melts were cooled under a load, which was chosen to bring six trial glasses near their measured densities. So fast a quench leaves more disorder than a real glass has, and the composition may really crystallise or unmix.", "cell": "Number 4 of 6. One cell's values scatter about the glass's.", "atoms_in_the_cell": {"As": 48, "Ge": 22, "Se": 31}, "structure": {"method": "A learned potential's quench, last relaxed in r²SCAN+rVV10 by our DFT code.", "cubic_cell_side_angstrom": 13.995, "positions_angstrom": {"As": [[8.65, 2.77, 3.4], [9.71, 3.26, 12.66], [3.8, 8.67, 1.19], [2.02, 13.64, 11.51], [6.61, 2.91, 8.3], [10.02, 7.88, 1.45], [12.17, 5.89, 11.85], [1.87, 5.26, 10.67], [3.24, 3.45, 7.05], [0.58, 7.67, 5.54], [3.16, 5.06, 2.48], [3.73, 11.18, 0.87], [4.29, 4.66, 10.62], [10.54, 2.59, 10.37], [3.98, 10.17, 6.15], [8.83, 9.11, 12.29], [9.56, 11.02, 13.7], [5.57, 11.33, 2.59], [4.61, 3.0, 2.18], [8.78, 9.96, 1.79], [0.9, 2.99, 10.47], [3.3, 5.89, 7.0], [6.25, 2.26, 5.92], [13.13, 11.84, 10.05], [10.53, 13.85, 2.84], [12.76, 12.99, 2.31], [10.77, 2.17, 2.24], [6.61, 10.04, 11.71], [1.48, 8.51, 8.99], [4.28, 2.68, 9.15], [11.95, 10.68, 13.96], [9.54, 12.49, 10.63], [12.24, 8.84, 12.38], [1.11, 3.82, 1.67], [13.64, 0.63, 0.56], [9.07, 4.6, 6.67], [3.04, 2.39, 13.06], [7.49, 13.17, 5.01], [13.41, 4.23, 6.7], [9.9, 6.45, 10.73], [5.4, 13.92, 6.21], [9.57, 13.96, 8.66], [5.06, 5.95, 5.25], [2.52, 1.76, 1.47], [7.86, 8.14, 0.36], [1.01, 12.76, 13.6], [5.75, 8.85, 2.72], [8.54, 1.37, 5.52]], "Ge": [[11.35, 10.06, 10.18], [8.78, 12.24, 6.94], [8.38, 13.62, 12.61], [4.58, 6.49, 8.98], [3.7, 11.63, 4.13], [8.85, 6.58, 3.15], [1.06, 2.9, 8.01], [0.97, 10.35, 10.54], [4.24, 8.25, 4.6], [9.91, 4.65, 9.02], [7.26, 6.29, 6.49], [1.67, 9.56, 6.78], [7.49, 11.37, 9.88], [7.34, 0.82, 9.33], [12.61, 3.88, 10.52], [12.89, 0.03, 6.48], [12.27, 10.15, 6.39], [3.62, 5.62, 0.12], [10.74, 6.51, 5.9], [12.58, 2.42, 3.91], [12.89, 12.34, 12.41], [8.54, 13.33, 1.29]], "Se": [[0.27, 11.48, 6.53], [12.69, 8.8, 4.49], [6.9, 6.98, 8.75], [8.41, 5.23, 12.1], [11.8, 2.48, 6.28], [12.25, 8.67, 8.22], [5.09, 3.6, 13.8], [0.35, 4.03, 3.98], [0.97, 0.59, 7.63], [10.58, 11.54, 5.47], [10.8, 5.32, 3.71], [13.91, 0.38, 4.02], [1.95, 11.39, 2.52], [3.01, 11.5, 11.02], [7.31, 1.61, 11.57], [8.6, 7.96, 5.23], [0.63, 9.02, 12.51], [5.83, 12.97, 9.27], [11.95, 0.54, 12.82], [4.14, 0.38, 12.44], [1.49, 5.31, 13.07], [12.35, 5.34, 8.55], [2.03, 7.87, 3.65], [11.52, 4.55, 13.69], [6.83, 5.55, 2.74], [7.42, 1.49, 1.77], [3.73, 0.01, 4.46], [3.83, 8.65, 9.6], [7.99, 10.2, 7.88], [6.45, 11.99, 13.06], [4.69, 7.53, 13.24]]}}, "density": {"method": "The volume that VASP's r²SCAN+rVV10 gave after the learned potential's quench.", "known_error": "It was about 4% under the measured density in 32 chalcogenide glasses and films.", "g_per_cm3": 4.63}, "thermal_conductivity": {"method": "Calculated by the harmonic theory of Allen and Feldman, in r²SCAN+rVV10 without spin, by our plane-wave PAW DFT code. That relaxed the cell's atoms again at its volume, to 0.003 eV/Å, and found its force constants by perturbation theory, at 300 eV and Γ. They were interpolated to 4×4×4 wavevectors, with the long-ranged forces of the Born charges. A mode's diffusivity sums its couplings to the others by the heat flux, and we gave that sum's delta function a Gaussian's standard deviation of 0.45 meV, which is four spacings of the lower half of the modes. The modes have Bose–Einstein statistics, and the structure is frozen at every temperature. Anharmonicity, the long free paths of sound waves, any electrons' heat and a film's interfaces are left out.", "known_error": "It usually reads low, and it failed its check on changes. For about 35 chalcogenide glasses and films at room temperature, it gave a median of about 0.75 of the measured value, and 0.6 to 1.15 for eight in ten. Most bulk selenides read about 0.7, as did Ge₂Sb₂Te₅, the best-measured film, while one laboratory's films and two Te-rich glasses mostly read high. It followed the changes among bulk Ge–Ga–Se glasses, but among like tellurides it did worse than assuming none. Other temperatures are unchecked, and many such glasses soften or crystallise below 600 K.", "at_300_k_w_per_m_k": 0.153, "along_x_y_and_z_at_300_k_w_per_m_k": [0.154, 0.151, 0.156], "by_temperature_w_per_m_k": {"100 K": 0.136, "150 K": 0.146, "200 K": 0.15, "250 K": 0.152, "300 K": 0.153, "400 K": 0.155, "500 K": 0.155, "600 K": 0.156}}, "dielectric_response": {"method": "Perturbation theory in r²SCAN+rVV10 by our DFT code, on one shifted k-point, with the ions' part from the harmonic modes at Γ. One soft mode can dominate that part in a cell.", "known_error": "These weren't checked against measurements, and defect levels in a quenched cell's gap can inflate them. In 99 chalcogenide cells the electronic constant was a median 6% above that of a method in VASP, and the static one 9%. In this cell, the program warned that the k-points may be too few for this response.", "electronic_dielectric_constant": 10.9, "static_dielectric_constant": 15.0, "mean_born_charges_e": {"As": 0.16, "Ge": 1.99, "Se": -1.66}}, "run_times": ["r²SCAN+rVV10 relaxation, perturbation theory with a field and Allen–Feldman sums in our DFT code (101 atoms): 700 s on 16 vCPUs (AMD EPYC)."]}